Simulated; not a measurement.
{"formula": "CuScSnSe2S", "space_group": "Cmcm", "property": "electric field gradients and quadrupole couplings", "method": {"name": "r²SCAN", "program": "dft", "known_error": "In our tests on 74 crystals, 83 quadrupole couplings of various elements lay typically 10% from the measured ones, and within 25% four times in five, though small ones can be far off."}, "notes": ["The gradients are for atoms at rest. Vzz is the tensor's principal value of largest size. A coupling is the size of eQVzz/h, for the isotope's tabulated quadrupole moment Q (Stone, IAEA, INDC(NDS)-0833, 2021).", "Spin–orbit coupling is left out, which can move the gradients at and beside Sn. In our tests it moved some heavy elements' by next to nothing, and Bi's in Bi₂Se₃ by over half.", "The remaining notes are on the crystal's structure and ground state.", "r²SCAN puts Cu's and Ag's filled d levels too high, so such a compound's gap is typically 0.6 to 1.1 eV too narrow, and can close."], "caution": "Some of these results are doubtful; see the notes after them.", "values": {"sites": {"Cu": {"Vzz_1e21_V_per_m2": 0.36, "asymmetry": 0.72, "Vzz_axis": "along c", "isotope": "63Cu", "quadrupole_coupling_size_MHz": 1.9, "highest_NQR_line_MHz": 1.03}, "Sc": {"Vzz_1e21_V_per_m2": -0.99, "asymmetry": 0.51, "isotope": "45Sc", "quadrupole_coupling_size_MHz": 5.26, "highest_NQR_line_MHz": 1.1}, "Sn": {"Vzz_1e21_V_per_m2": -2.98, "asymmetry": 0.52}, "Se": {"Vzz_1e21_V_per_m2": 5.0, "asymmetry": 0.9}, "S": {"Vzz_1e21_V_per_m2": -5.15, "asymmetry": 0.41, "isotope": "33S", "quadrupole_coupling_size_MHz": 8.64, "highest_NQR_line_MHz": 4.44}}}, "structure": {"cell": {"a": 3.887, "b": 13.186, "c": 9.775}, "sites": [["Cu", "4c", 0, 0.4755, 0.25], ["Sc", "4a", 0, 0, 0], ["Sn", "4c", 0, 0.7403, 0.25], ["Se", "8f", 0, 0.3604, 0.0574], ["S", "4c", 0, 0.0724, 0.25]], "relaxed_in": "r²SCAN", "starting_structure": "a calculated one from the Open Quantum Materials Database"}, "ground_state": {"method": "r²SCAN", "program": "dft", "energy_above_hull_meV_per_atom": 61, "magnetic_order": "none"}, "notes_on_the_results": {"notes": ["By Löwdin's projections, Cu's d orbitals hold 9.77 electrons, and dxy + dx²−y² − (dxz + dyz)/2 − dz² is +0.01, with z along the axis of Vzz. These counts move charge from anions to cations, so they compare only between sites with like neighbours, and to about 0.03 electron. A positive imbalance makes Vzz more positive, but uneven p orbitals, which aren't counted, often outweigh it.", "Where the asymmetry is near 1, Vzz's sign and axis say little."]}, "run_times": {"this_property": ["r²SCAN single point with electric field gradients (12 atoms, 160 k-points): 26 s on 4 vCPUs (AMD EPYC).", "r²SCAN single point (12 atoms, 160 k-points): 30 s on 4 vCPUs (AMD EPYC).", "Together these used 3.7 vCPU-minutes."]}}